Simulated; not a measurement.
{"formula": "Cu3Sn4", "space_group": "C2/m", "property": "Mössbauer parameters", "of": {"nucleus": "119Sn"}, "method": {"name": "r²SCAN", "program": "dft", "known_error": "In our tests its isomer shifts missed 27 measured ones by 0.12 mm/s on average, and its splittings were typically a quarter off, and too large for tin(II)."}, "notes": ["The parameters are for atoms at rest. Velocities are for the γ ray of 23.87 keV. The splitting has the sign of eQVzz, for the excited level's tabulated quadrupole moment Q of −132 mb (Stone, IAEA, INDC(NDS)-0833, 2021). A site's number counts its element's sites in the structure's order.", "The isomer shift is against CaSnO₃ or SnO₂, from the density at the nucleus by a straight line that is fitted to the measured shifts of 27 sites. How well it ranks similar crystals hasn't been tested.", "Spin–orbit coupling is left out, which can move the gradients at and beside Sn. In our tests it moved some heavy elements' by next to nothing, and Bi's in Bi₂Se₃ by over half.", "The remaining notes are on the crystal's structure and ground state.", "r²SCAN puts grey tin, the reference for Sn, about 0.1 eV per atom too far below white tin, the metal (against the real difference in Mehl et al., arXiv:2010.07168). So a metal's formation energy can be about 0.1 eV too high for each Sn atom, as our fit to measured intermetallics also finds, with a wide scatter. That changes its energy above the hull only where elemental Sn is a competing phase."], "values": {"sites": {"Sn1": {"isomer_shift_mm_per_s": 2.38, "quadrupole_splitting_mm_per_s": 0.61, "Vzz_1e21_V_per_m2": -7.2, "asymmetry": 0.31, "Vzz_axis": "at 18° to its shortest bond (to Cu)"}, "Sn2": {"isomer_shift_mm_per_s": 2.32, "quadrupole_splitting_mm_per_s": 0.57, "Vzz_1e21_V_per_m2": -6.69, "asymmetry": 0.37, "Vzz_axis": "along b"}}, "mean_isomer_shift_mm_per_s": 2.35}, "structure": {"cell": {"a": 12.5, "b": 4.225, "c": 5.472, "beta": 107.55}, "sites": [["Cu", "2a", 0, 0, 0], ["Cu", "4i", 0.2135, 0, 0.3467], ["Sn", "4i", 0.1742, 0, 0.8187], ["Sn", "4i", 0.4345, 0, 0.6866]], "relaxed_in": "r²SCAN", "starting_structure": "a calculated one from the Alexandria database"}, "ground_state": {"method": "r²SCAN", "program": "dft", "energy_above_hull_meV_per_atom": 78, "magnetic_order": "none"}, "notes_on_the_results": {"notes": ["By Löwdin's projections, Sn1's valence shell holds 1.62 s and 2.70 p electrons, of which the p orbital along the axis of Vzz holds 1.01 electrons, and the two across it 0.85 each on average; Sn2's valence shell holds 1.61 s and 2.75 p electrons, of which the p orbital along the axis of Vzz holds 1.01 electrons, and the two across it 0.87 each on average. These counts move charge from anions to cations, so they compare only between sites with like neighbours, and to about 0.03 electron. In our tests an imbalance of under 0.2 electron followed the gradient poorly. In a few test crystals an s electron was worth about +3.6 mm/s of shift, and a p electron −0.4."]}, "run_times": {"this_property": ["r²SCAN single point with electric field gradients, 2 runs (7 atoms): 25 s (1,500 k-points) and 53 s (3,120 k-points) on 16 vCPUs (AMD EPYC).", "r²SCAN single point (7 atoms, 720 k-points): 17 s on 16 vCPUs (AMD EPYC).", "Together these used 25 vCPU-minutes."]}}